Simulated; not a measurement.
{"material": "amorphous Hf₇₅Al₂₅ oxide", "family": "amorphous high-κ oxides", "design": {"base": "Hf", "second": "Al", "second_percent": 25, "third": null, "third_percent": 0, "fourth": null, "fourth_percent": 0, "nitrogen": 0}, "nominal_atomic_percent": {"Al": 8.7, "Hf": 26.09, "O": 65.22}, "method": "One cell of this glass, which learned potentials quenched from the melt and DFT then relaxed. One cell's values scatter about the glass's. Springs kept the hot anions from pairing. So fast a quench leaves more disorder than a real glass has, and the composition may really crystallise or unmix. VASP then calculated the cells in r²SCAN+rVV10 at one k-point, without spin. A cell counts as relaxed if no force is over 0.15 eV/Å. A learned potential proposes how the ions follow a strain or a field, and directions in which it slides are pinned. That can leave one cell's modulus a fifth too high. The moduli are Voigt's averages, an upper bound. Neighbours are counted within 1.32 times the cation's usual distance to its three nearest anions, and their means are over the cations. The mean bond length averages each kind of bond's median. The formation energy is from the elements' crystals and molecules, whose runs had their own cutoff and k-meshes, with no correction. The electrons' responses are plain r²SCAN's. The spectrum is of independent electrons on a finer mesh, with the empty bands raised by HSE06's shift. Tauc's line is fitted where α is 30,000 to 200,000 per cm, and no gap is given where it ends well below the cells' lowest transitions. The index is at 633 nm, from ε∞ in a finite field, with that spectrum's dispersion.", "check_against_measurements": {"summary": "Against measurements on dense films and bulk glasses of oxides and oxynitrides, this method's mean error, and its root-mean-square error in a change, were: density 1% low and 5% (45 cases); Young's modulus 18% low and 21% (29 cases); index 1% high and 3% (34 cases); dielectric constant κ 3% low and 37% (76 cases); Tauc gap 13% low and 23% (31 cases, and 1 with no value). Over amorphous materials of all sorts, they were 1% high and 2% for 50 bond lengths, and 1% high and 13% for 53 coordination numbers. No formation energy or thermal conductivity was compared.", "properties": {"density": {"bar": "met", "least_change_taken_as_resolved": "12%"}, "Young's modulus": {"bar": "missed, with an error in a change of 21% (23% among films), against a bar of 11% and 64% for predicting no change", "least_change_taken_as_resolved": "26%"}, "refractive index": {"bar": "missed, with an error in a change of 4.1% among films, against a bar of 3.5% and 19% for predicting no change", "least_change_taken_as_resolved": "7%"}, "dielectric constant κ": {"bar": "missed, with an error in a change of 37% (45% among films), against a bar of 15% and 90% for predicting no change", "least_change_taken_as_resolved": "57%"}, "Tauc gap": {"bar": "missed, with an error in a change of 23%, against a bar of 9% and 39% for predicting no change", "least_change_taken_as_resolved": "26%"}, "mean bond length": {"bar": "missed, with an error in a change of 2.7% among films, against a bar of 2% and 22% for predicting no change", "least_change_taken_as_resolved": "4%"}, "mean coordination number": {"bar": "missed, with an error in a change of 13% (15% among films), against a bar of 10% and 69% for predicting no change", "least_change_taken_as_resolved": "17%"}}}, "atoms_in_the_cell": {"Al": 10, "Hf": 26, "O": 67}, "density_g_per_cm3": 8.129, "youngs_modulus_gpa": 154.944, "mean_coordination": 5.917, "mean_bond_length_angstrom": 2.052, "formation_energy_ev_per_atom": -3.589, "bulk_modulus_gpa": 139.447, "shear_modulus_gpa": 58.923, "failures": [], "structure_from_the_learned_potential": {"cubic_cell_side_angstrom": 10.701, "positions_angstrom": {"Al": [[7.628, 1.106, 7.461], [10.007, 1.686, 1.552], [7.295, 1.707, 10.568], [6.213, 9.132, 2.25], [6.105, 3.12, 5.416], [7.08, 3.976, 8.247], [0.023, 2.227, 7.378], [0.434, 4.168, 1.306], [7.09, 4.223, 0.821], [3.838, 4.43, 1.33]], "Hf": [[4.76, 7.529, 7.325], [2.252, 2.06, 2.654], [2.057, 6.545, 2.636], [2.232, 2.03, 9.799], [9.116, 6.488, 2.762], [10.37, 7.753, 0.09], [5.35, 10.099, 9.802], [8.115, 7.202, 8.544], [2.945, 4.737, 5.134], [8.032, 5.731, 5.771], [3.065, 1.714, 6.063], [1.966, 9.958, 7.688], [0.057, 8.313, 5.779], [10.58, 3.633, 4.484], [9.851, 10.59, 9.4], [2.633, 7.223, 9.85], [0.382, 5.148, 7.968], [3.413, 9.626, 4.293], [3.668, 4.392, 8.527], [5.247, 6.576, 4.12], [5.439, 6.972, 0.355], [7.229, 8.758, 5.492], [10.599, 9.665, 2.772], [5.546, 1.5, 2.414], [8.32, 0.671, 4.281], [2.19, 9.851, 0.51]], "O": [[1.832, 2.942, 4.633], [8.072, 5.386, 1.632], [1.273, 1.163, 6.733], [0.753, 3.122, 8.727], [3.691, 10.6, 6.394], [4.205, 2.859, 2.231], [9.902, 6.406, 9.31], [4.362, 3.201, 5.515], [3.304, 0.996, 4.031], [7.083, 2.699, 6.9], [7.105, 2.605, 1.541], [7.483, 10.64, 6.171], [1.816, 5.52, 9.361], [7.354, 3.414, 9.884], [8.806, 7.76, 6.442], [9.654, 9.775, 4.63], [6.527, 1.846, 4.218], [6.5, 4.774, 4.927], [4.169, 6.191, 5.868], [2.065, 4.208, 1.983], [8.944, 0.488, 2.433], [5.958, 8.831, 8.347], [0.068, 9.965, 0.665], [5.519, 4.952, 0.896], [3.397, 0.001, 9.385], [0.561, 1.032, 2.768], [0.418, 6.584, 6.663], [6.39, 8.949, 0.49], [8.955, 8.789, 9.567], [9.026, 1.24, 0.003], [2.025, 9.682, 2.615], [0.006, 9.526, 7.441], [1.218, 8.671, 9.553], [9.255, 8.219, 1.74], [5.753, 7.417, 2.341], [1.85, 9.191, 5.552], [7.011, 6.473, 9.922], [6.916, 0.709, 9.006], [0.642, 2.582, 0.547], [10.414, 3.775, 6.535], [9.33, 1.267, 7.913], [3.971, 5.242, 3.345], [3.442, 3.606, 10.394], [6.668, 6.952, 6.804], [3.402, 7.664, 3.625], [3.411, 6.2, 0.93], [7.191, 9.61, 3.653], [1.029, 0.458, 9.288], [5.808, 0.848, 0.491], [5.486, 4.461, 7.906], [2.309, 4.654, 7.026], [7.498, 7.064, 4.219], [0.263, 7.727, 3.628], [5.196, 8.504, 5.293], [8.328, 5.151, 7.714], [9.441, 2.098, 4.947], [3.369, 2.404, 8.061], [1.334, 5.398, 4.183], [0.003, 5.89, 1.43], [2.707, 1.056, 0.925], [10.054, 3.36, 2.481], [4.904, 10.228, 2.714], [3.937, 8.644, 0.045], [9.409, 5.293, 4.416], [2.985, 8.19, 7.909], [1.538, 7.778, 1.003], [4.409, 6.446, 9.115]]}}, "structure_relaxed_by_dft": {"cubic_cell_side_angstrom": 10.691, "positions_angstrom": {"Al": [[7.626, 1.118, 7.451], [9.998, 1.681, 1.546], [7.288, 1.697, 10.564], [6.209, 9.117, 2.242], [6.104, 3.132, 5.409], [7.052, 3.994, 8.246], [0.017, 2.23, 7.361], [0.432, 4.168, 1.303], [7.083, 4.215, 0.82], [3.833, 4.433, 1.349]], "Hf": [[4.77, 7.473, 7.332], [2.244, 2.074, 2.644], [2.044, 6.551, 2.632], [2.241, 2.026, 9.791], [9.095, 6.501, 2.765], [10.352, 7.744, 0.077], [5.359, 10.078, 9.788], [8.073, 7.229, 8.529], [2.946, 4.734, 5.122], [8.066, 5.736, 5.778], [3.063, 1.712, 6.051], [1.98, 9.95, 7.69], [0.052, 8.319, 5.777], [10.576, 3.645, 4.481], [9.855, 10.576, 9.387], [2.631, 7.227, 9.844], [0.365, 5.143, 7.974], [3.419, 9.607, 4.297], [3.644, 4.393, 8.525], [5.258, 6.559, 4.126], [5.434, 6.952, 0.365], [7.212, 8.758, 5.481], [10.574, 9.662, 2.761], [5.53, 1.485, 2.419], [8.313, 0.68, 4.285], [2.195, 9.84, 0.524]], "O": [[1.835, 2.942, 4.623], [8.062, 5.381, 1.628], [1.274, 1.168, 6.724], [0.751, 3.127, 8.712], [3.7, 10.591, 6.388], [4.197, 2.853, 2.233], [9.882, 6.408, 9.295], [4.361, 3.201, 5.507], [3.295, 0.987, 4.019], [7.065, 2.709, 6.901], [7.091, 2.592, 1.543], [7.483, 10.638, 6.167], [1.814, 5.524, 9.35], [7.328, 3.406, 9.875], [8.793, 7.767, 6.452], [9.633, 9.759, 4.628], [6.523, 1.855, 4.213], [6.517, 4.783, 4.928], [4.167, 6.183, 5.865], [2.062, 4.213, 1.984], [8.939, 0.484, 2.434], [6.018, 8.769, 8.36], [0.071, 9.954, 0.654], [5.512, 4.942, 0.915], [3.409, 10.689, 9.365], [0.571, 1.008, 2.739], [0.385, 6.57, 6.646], [6.386, 8.922, 0.486], [8.944, 8.786, 9.553], [9.022, 1.243, 0.005], [2.016, 9.643, 2.613], [0.008, 9.525, 7.443], [1.222, 8.68, 9.534], [9.243, 8.223, 1.731], [5.74, 7.409, 2.354], [1.852, 9.178, 5.562], [6.994, 6.441, 9.906], [6.912, 0.699, 8.995], [0.658, 2.579, 0.548], [10.384, 3.784, 6.525], [9.325, 1.271, 7.91], [3.977, 5.23, 3.338], [3.43, 3.616, 10.395], [6.661, 6.939, 6.758], [3.393, 7.646, 3.638], [3.41, 6.203, 0.939], [7.177, 9.615, 3.641], [1.038, 0.47, 9.276], [5.811, 0.819, 0.496], [5.463, 4.491, 7.889], [2.294, 4.655, 7.014], [7.517, 7.07, 4.215], [0.249, 7.718, 3.623], [5.183, 8.501, 5.289], [8.309, 5.155, 7.716], [9.461, 2.082, 4.953], [3.363, 2.407, 8.054], [1.328, 5.391, 4.178], [0.0, 5.885, 1.436], [2.719, 1.054, 0.925], [10.059, 3.341, 2.481], [4.889, 10.202, 2.705], [3.939, 8.641, 0.046], [9.403, 5.284, 4.388], [3.013, 8.191, 7.912], [1.527, 7.763, 0.977], [4.4, 6.429, 9.125]]}}, "run_times": ["melt and quench on the learned potential PET-MAD-S 1.6 (with VASP's single points, to correct its pressure), 4 runs (98 to 103 atoms): 3,631 to 8,728 s each on 4 vCPUs (AMD EPYC, Intel Xeon).", "r²SCAN+rVV10 relaxation in VASP, 6 runs (98 to 103 atoms): 224 to 883 s each on 16 vCPUs (AMD EPYC, Intel Xeon).", "r²SCAN response to a field in VASP, 4 runs (98 to 103 atoms): 670 to 1,563 s each on 16 vCPUs (AMD EPYC, Intel Xeon).", "r²SCAN+rVV10 force constants in VASP, 4 runs (98 to 103 atoms): 366 to 788 s each on 16 vCPUs (AMD EPYC, Intel Xeon).", "r²SCAN+rVV10 elastic constants in VASP, 6 runs (98 to 103 atoms): 684 to 1,258 s each on 16 vCPUs (AMD EPYC, Intel Xeon).", "HSE06 levels in VASP, 4 runs (98 to 103 atoms): 146 to 222 s each on 16 vCPUs (AMD EPYC, Intel Xeon).", "r²SCAN optical spectrum in VASP, 4 runs (98 to 103 atoms): 454 to 995 s each on 16 vCPUs (AMD EPYC).", "melt and quench on the learned potential PET-MAD-S 1.6, 2 runs (98 to 103 atoms): 4,711 to 4,718 s each on 4 vCPUs (AMD EPYC)."]}